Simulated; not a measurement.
{"formula": "NaVMo2O8", "space_group": "C2/m", "property": "magnetic ground state among collinear orders", "method": {"name": "r²SCAN+U (U = 1 eV on V and 2.7 eV on Mo)", "program": "dft", "known_error": "On oxides and halides with a U in our tests, it told rightly whether a magnet has a net moment or is an antiferromagnet in 158 of 184, missed measured ordered moments by 0.3 μB on average, and gave an order to 10 of 11 that really have none. Its competing phases and elements may have used any of our builds. Put on one zero, their energies agreed within 0.13 meV per atom in nine of ten, but about one magnetic run in fifty ended in another state."}, "notes": ["The moments are spins alone, and a site's is that within a sphere whose radius is about 0.4 of its atom's shortest bond.", "In our tests on oxides, the gap in r²SCAN with a U missed measured ones by 0.5 eV on average, and was about as often too wide as too narrow.", "With a U, an order of the d orbitals can distort a crystal far more than it really does."], "caution": "Some of these results are doubtful; see the notes after them.", "values": {"magnetic_order": "ferromagnetic", "kind_of_order_is_decided_in_this_method": false, "net_moment_μB_per_formula_unit": 2.0, "magnetisation_T": 0.13, "site_moments_μB": {"V": 1.5, "Mo": 0.04}, "list_of_orders": [{"order": "parallel spins", "energy_meV_per_magnetic_atom": 0}, {"order": "spins opposed in none of the V–V pairs at 5.35 Å and all at 6.74 Å", "energy_meV_per_magnetic_atom": 0.0}, {"order": "spins opposed in 1/4 of the V–V pairs at 5.35 Å and none at 6.74 Å", "energy_meV_per_magnetic_atom": 1.8}, {"order": "spins opposed in half of the V–V pairs at 5.35 Å and none at 6.74 Å", "energy_meV_per_magnetic_atom": 3.7}, {"order": "spins opposed in all of the V–V pairs at 5.35 Å and none at 6.74 Å", "energy_meV_per_magnetic_atom": 4.5}]}, "structure": {"cell": {"a": 9.026, "b": 5.745, "c": 6.743, "beta": 92}, "sites": [["Na", "2a", 0, 0, 0], ["V", "2c", 0, 0, 0.5], ["Mo", "4i", 0.3532, 0, 0.2652], ["O", "4i", 0.2179, 0, 0.4452], ["O", "4i", 0.2687, 0, 0.0338], ["O", "8j", 0.0321, 0.2423, 0.708]], "relaxed_in": "r²SCAN+U (U = 1 eV on V and 2.7 eV on Mo)", "starting_structure": "a calculated one from the Alexandria database"}, "ground_state": {"method": "r²SCAN+U", "program": "dft", "energy_above_hull_meV_per_atom": 22}, "notes_on_the_results": {"notes": ["By their coarse meshes of k-points, the list's energies can be several meV off.", "The crystal's relaxation moved far from the starting structure.", "The crystal's relaxation began in space group P-3m1 with 12 atoms in the primitive cell, and didn't keep that symmetry.", "The magnetic order is undecided, since the lowest states are too close to rank with confidence. One of them has opposed spins and no net moment, and the values are for another.", "This is the lowest state found from 12 collinear starts. The list's distances and energies, per V, are from rougher runs with fewer k-points, on the structure relaxed from parallel spins. With the two compared states relaxed and with the full k-points, the best other state lies within 0.1 meV per V of it. In the rougher runs, an opposed order at +1.8 meV per V has a gap in r²SCAN+U that is 0.12 eV wider than parallel spins'. The list leaves out further states, from +3.8 up.", "The electrons with a U may settle in several states, and this is the lowest that a search found in this cell. The orbitals with a U have less symmetry than the starting structure, and the atoms were free to follow. A run that starts from free atoms' orbitals, with high parallel spins, ends instead in a metal. That lies 22 meV per atom above the lowest state that a search of the orbitals finds, with both on a starting guess that a learned potential had relaxed and DFT hadn't."]}}